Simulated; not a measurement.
{"formula": "Ti3VMo4", "space_group": "Immm", "property": "electric field gradients and quadrupole couplings", "method": {"name": "r²SCAN", "program": "dft", "known_error": "In our tests on 74 crystals, 83 quadrupole couplings of various elements lay typically 10% from the measured ones, and within 25% four times in five, though small ones can be far off."}, "notes": ["The gradients are for atoms at rest. Vzz is the tensor's principal value of largest size. A coupling is the size of eQVzz/h, for the isotope's tabulated quadrupole moment Q (Stone, IAEA, INDC(NDS)-0833, 2021). A site's number counts its element's sites in the structure's order."], "structure": {"cell": {"a": 3.14, "b": 4.623, "c": 17.035}, "sites": [["Ti", "2a", 0, 0, 0], ["Ti", "4i", 0, 0, 0.2492], ["V", "2c", 0.5, 0.5, 0], ["Mo", "4j", 0.5, 0, 0.1243], ["Mo", "4j", 0.5, 0, 0.3798]], "relaxed_in": "r²SCAN", "starting_structure": "a calculated one from the Alexandria database"}, "values": {"sites": {"Ti1": {"Vzz_1e21_V_per_m2": 1.06, "asymmetry": 0.54, "isotope": "49Ti", "quadrupole_coupling_size_MHz": 6.35, "highest_NQR_line_MHz": 1.32}, "Ti2": {"Vzz_1e21_V_per_m2": -2.32, "asymmetry": 0.28, "isotope": "49Ti", "quadrupole_coupling_size_MHz": 13.9, "highest_NQR_line_MHz": 2.95}, "V": {"Vzz_1e21_V_per_m2": -2.39, "asymmetry": 0.24, "Vzz_axis": "along c", "isotope": "51V", "quadrupole_coupling_size_MHz": 3.01, "highest_NQR_line_MHz": 0.64}, "Mo1": {"Vzz_1e21_V_per_m2": 9.06, "asymmetry": 0.77, "isotope": "95Mo", "quadrupole_coupling_size_MHz": 4.82, "highest_NQR_line_MHz": 1.32}, "Mo2": {"Vzz_1e21_V_per_m2": 7.74, "asymmetry": 0.64, "isotope": "95Mo", "quadrupole_coupling_size_MHz": 4.12, "highest_NQR_line_MHz": 1.16}}}, "ground_state": {"method": "r²SCAN", "program": "dft", "energy_above_hull_meV_per_atom": 57, "magnetic_order": "none"}, "notes_on_the_results": {"notes": ["By Löwdin's projections, V's d orbitals hold 3.93 electrons, and dxy + dx²−y² − (dxz + dyz)/2 − dz² is −0.11, with z along the axis of Vzz. These counts move charge from anions to cations, so they compare only between sites with like neighbours, and to about 0.03 electron. A positive imbalance makes Vzz more positive, but uneven p orbitals, which aren't counted, often outweigh it.", "At Ti1, Ti2, Mo1 and Mo2, a coarser mesh of k-points may change the gradient by up to a quarter, or by 0.04 × 10²¹ V/m² where it is small."]}, "run_times": {"this_property": ["r²SCAN single point with electric field gradients, 2 runs (8 atoms): 10 s (1,620 k-points) and 36 s (3,240 k-points) on 16 vCPUs (Intel Xeon).", "r²SCAN single point (8 atoms, 768 k-points): 70 s on 4 vCPUs (Intel Xeon).", "Together these used 17 vCPU-minutes."]}}